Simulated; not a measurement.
{"formula": "Sr4Rh2TiO9", "space_group": "P321", "property": "electric field gradients and quadrupole couplings", "method": {"name": "r²SCAN", "program": "dft", "known_error": "In our tests on 74 crystals, 83 quadrupole couplings of various elements lay typically 10% from the measured ones, and within 25% four times in five, though small ones can be far off."}, "notes": ["The gradients are for atoms at rest. Vzz is the tensor's principal value of largest size. A coupling is the size of eQVzz/h, for the isotope's tabulated quadrupole moment Q (Stone, IAEA, INDC(NDS)-0833, 2021). A site's number counts its element's sites in the structure's order.", "The remaining notes are on the crystal's structure and ground state.", "In our tests on compounds of Rh, Ir, Pd, Pt or Au with oxygen or a halogen, the gap in r²SCAN was typically 30 to 50% narrower than HSE06's, which may itself be too wide."], "caution": "Some of these results are doubtful; see the notes after them.", "values": {"sites": {"Sr1": {"Vzz_1e21_V_per_m2": -4.34, "asymmetry": 0.83, "isotope": "87Sr", "quadrupole_coupling_size_MHz": 32.0, "highest_NQR_line_MHz": 5.02}, "Sr2": {"Vzz_1e21_V_per_m2": -5.09, "asymmetry": 0.39, "isotope": "87Sr", "quadrupole_coupling_size_MHz": 37.5, "highest_NQR_line_MHz": 6.18}, "Sr3": {"Vzz_1e21_V_per_m2": 5.95, "asymmetry": 0.78, "isotope": "87Sr", "quadrupole_coupling_size_MHz": 43.8, "highest_NQR_line_MHz": 6.94}, "Rh1": {"Vzz_1e21_V_per_m2": 4.18, "asymmetry": 0.0}, "Rh2": {"Vzz_1e21_V_per_m2": 4.28, "asymmetry": 0.0}, "Rh3": {"Vzz_1e21_V_per_m2": 3.32, "asymmetry": 0.0}, "Ti1": {"Vzz_1e21_V_per_m2": -6.73, "asymmetry": 0.0, "Vzz_axis": "along c", "isotope": "49Ti", "quadrupole_coupling_size_MHz": 40.2, "highest_NQR_line_MHz": 8.62}, "Ti2": {"Vzz_1e21_V_per_m2": -6.78, "asymmetry": 0.0, "Vzz_axis": "along c", "isotope": "49Ti", "quadrupole_coupling_size_MHz": 40.5, "highest_NQR_line_MHz": 8.68}, "O1": {"Vzz_1e21_V_per_m2": -8.33, "asymmetry": 0.23, "isotope": "17O", "quadrupole_coupling_size_MHz": 5.16, "highest_NQR_line_MHz": 1.53}, "O2": {"Vzz_1e21_V_per_m2": 6.04, "asymmetry": 0.47, "isotope": "17O", "quadrupole_coupling_size_MHz": 3.74, "highest_NQR_line_MHz": 1.08}, "O3": {"Vzz_1e21_V_per_m2": -8.31, "asymmetry": 0.09, "isotope": "17O", "quadrupole_coupling_size_MHz": 5.14, "highest_NQR_line_MHz": 1.54}, "O4": {"Vzz_1e21_V_per_m2": 6.71, "asymmetry": 0.53, "isotope": "17O", "quadrupole_coupling_size_MHz": 4.16, "highest_NQR_line_MHz": 1.19}, "O5": {"Vzz_1e21_V_per_m2": 6.78, "asymmetry": 0.29, "isotope": "17O", "quadrupole_coupling_size_MHz": 4.2, "highest_NQR_line_MHz": 1.24}}}, "structure": {"cell": {"a": 9.613, "c": 8.057}, "sites": [["Sr", "3e", 0.3699, 0, 0], ["Sr", "3f", 0.323, 0, 0.5], ["Sr", "6g", 0.0337, 0.7011, 0.7548], ["Rh", "2c", 0, 0, 0.33], ["Rh", "2d", "1/3", "2/3", 0.5603], ["Rh", "2d", "1/3", "2/3", 0.9007], ["Ti", "1a", 0, 0, 0], ["Ti", "2d", "1/3", "2/3", 0.2351], ["O", "3f", 0.8406, 0, 0.5], ["O", "6g", 0.0054, 0.1601, 0.1631], ["O", "6g", 0.1595, 0.5145, 0.7318], ["O", "6g", 0.1829, 0.6831, 0.0654], ["O", "6g", 0.1959, 0.6975, 0.3931]], "relaxed_in": "r²SCAN", "starting_structure": "a guess, made by putting other elements into another crystal's structure, and relaxing or resizing it with learned potentials"}, "ground_state": {"method": "r²SCAN", "program": "dft", "energy_above_hull_meV_per_atom": 0, "magnetic_order": "none"}, "notes_on_the_results": {"notes": ["Where the asymmetry is near 1, Vzz's sign and axis say little."]}, "run_times": {"this_property": ["r²SCAN single point with electric field gradients (48 atoms, 80 k-points): 29 s on 16 vCPUs (AMD EPYC)."]}}